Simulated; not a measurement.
{"formula": "MgIn2O4", "space_group": "P4_122", "property": "Pockels effect", "method": {"name": "r²SCAN perturbation theory for χ⁽²⁾, the Raman tensors, the Born charges and the vibrations at Γ, in a clamped cell at 0 K and at low optical frequency", "program": "The DFT code, with our own scripts for combining those by Veithen, Gonze and Ghosez's formula", "known_error": "In our tests on ten bulk crystals with gaps over 1.5 eV in r²SCAN, a main entry was typically 16% from the measured one and 0.6 to 1.3 times it, but three or four times off against films of AlN and GaN, and other entries were rougher."}, "notes": ["r is in Voigt's notation, with x, y and z along a, b and c. Symmetry gives the entries that aren't listed, and all change sign in the inverted crystal.", "Each largest value is over all polarisations of the light and directions of the field. The field's sense, which isn't given, is the one that makes r positive, and its parts' signs follow that.", "A field E changes the refractive index n by −n³rE/2.", "The remaining notes are on the crystal's structure and ground state.", "The gap of an oxide of Zn, Cd, In or tetravalent Sn in r²SCAN is often half the real one."], "structure": {"cell": {"a": 6.278, "c": 8.883}, "sites": [["Mg", "4a", 0, 0.2371, 0], ["In", "4b", 0.5, 0.2374, 0], ["In", "4c", 0.2485, 0.2485, 0.375], ["O", "8d", 0.0137, 0.2434, 0.7644], ["O", "8d", 0.2447, 0.4752, 0.9946]], "relaxed_in": "r²SCAN", "starting_structure": "a calculated one from the Open Quantum Materials Database"}, "values": {"largest_r_pm_per_V": 0.02, "largest_n3r_pm_per_V": 0.19, "largest_n3r_over_the_permittivity_along_the_field_pm_per_V": 0.02, "of_the_largest_r": {"light_polarised": "at θ = 45° from z, at any φ", "field": "at θ = 90° from z and at the light's φ plus 90°", "electrons_part_pm_per_V": 0.0, "ions_part_pm_per_V": 0.02, "clamped_permittivity_along_the_field": 10.2, "vibrations_that_give_most": [{"frequency_cm-1": 154, "part_pm_per_V": 0.08, "kinetic_energy": "88% on In"}, {"frequency_cm-1": 141, "part_pm_per_V": -0.04, "kinetic_energy": "89% on In and 11% on O"}]}, "r_pm_per_V": {"r41": 0.02}, "electrons_parts_pm_per_V": {"r41": 0.0}, "ions_parts_pm_per_V": {"r41": 0.02}, "refractive_indices_for_light_polarised": {"across c": 2.005, "along c": 2.002}}, "ground_state": {"method": "r²SCAN", "program": "dft", "energy_above_hull_meV_per_atom": 27, "magnetic_order": "none"}, "notes_on_the_results": {"notes": ["The electrons' response keeps r²SCAN's own gap, which is about 2.1 eV on its k-mesh, though a mesh can miss the band edges. The cell is clamped, as above its acoustic resonances, so the part that a piezoelectric strain adds is left out.", "The product n³r is largest for about the same light and field as r.", "The ratio of n³r to the clamped permittivity along the field is largest for about the same light and field as r."]}, "run_times": {"this_property": ["r²SCAN DFPT Raman tensors and χ⁽²⁾ with their ground state (28 atoms, 48 k-points, 144-point k-mesh for the density and further k-points of its own for the field's response): 6.4 min on 16 vCPUs (AMD EPYC).", "r²SCAN DFPT Γ-point phonons, permittivity and Born charges with their ground state (28 atoms, 75 k-points, further k-points of its own for the field's response): 3.3 min on 16 vCPUs (AMD EPYC).", "Together these used 2.6 vCPU-hours."]}}